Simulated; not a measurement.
{"formula": "BaLaFeO4", "space_group": "I4mm", "property": "relaxed structure and formation energy", "method": {"name": "r²SCAN+U (U = 2.5 eV on Fe)", "program": "dft", "known_error": "On oxides and halides with a U in our tests, it missed measured formation enthalpies by 0.03 eV per atom and volumes by 1% on average. Its competing phases and elements may have used any of our builds. Put on one zero, their energies agreed within 0.13 meV per atom in nine of ten, but about one magnetic run in fifty ended in another state."}, "notes": ["The hull is built from a list of measured and predicted phases of these elements, in the same method. Most of those were relaxed by a learned potential and then loosely by DFT, which in a few left the potential's cell as it was.", "The energies of the metals with a U, and of O₂, F₂ and Cl₂, each have a shift that is fitted to measured formation enthalpies.", "A label such as O1 counts that element's sites, in the structure's order.", "The formation energy is relative to bcc Ba, double hcp La, Fe's fitted energy and O₂'s fitted energy.", "Its gap is called direct or indirect in the zone of the magnetic cell, which is twice as large as the crystal's primitive cell and folds its bands.", "In our tests on oxides, the gap in r²SCAN with a U missed measured ones by 0.5 eV on average, and was about as often too wide as too narrow.", "r²SCAN+U can choose the wrong magnetic order, or give one to a crystal that really has none."], "structure": {"cell": {"a": 3.951, "c": 12.967}, "sites": [["Ba", "2a", 0, 0, 0], ["La", "2a", 0, 0, 0.2842], ["Fe", "2a", 0, 0, 0.6465], ["O", "2a", 0, 0, 0.4681], ["O", "2a", 0, 0, 0.8045], ["O", "4b", 0, 0.5, 0.1546]], "relaxed_in": "r²SCAN+U (U = 2.5 eV on Fe)", "before_relaxation": {"source": "a calculated one from the Materials Project", "space_group": "I4mm", "cell": {"a": 4.008, "c": 12.999}, "sites": [["Ba", "2a", 0, 0, 0], ["La", "2a", 0, 0, 0.2837], ["Fe", "2a", 0, 0, 0.6465], ["O", "2a", 0, 0, 0.4697], ["O", "2a", 0, 0, 0.8047], ["O", "4b", 0, 0.5, 0.156]]}}, "values": {"formation_energy_eV_per_atom": -2.854, "energy_above_hull_meV_per_atom": 33, "band_gap_eV": 2.57, "gap_is_direct": true, "least_direct_gap_eV": 2.57, "density_g_per_cm3": 6.5, "volume_Å3_per_atom": 14.46, "magnetic_order": "antiferromagnetic", "kind_of_order_is_decided_in_this_method": true, "net_moment_μB_per_formula_unit": 0.0, "dimensions_of_bonding": 3, "is_polar": true, "nearest_neighbours_Å": {"Fe–O": 1.98, "La–O": 2.38, "Ba–O": 2.54}, "neighbours": {"Ba": "9 O (1 at 2.54, 4 at 2.81 and 4 at 2.82 Å)", "La": "9 O (1 at 2.38, 4 at 2.59 and 4 at 2.81 Å)", "Fe": "6 O (4 at 1.98, 1 at 2.05 and 1 at 2.31 Å) [FeO₆ octahedron, uneven bonds, angles 87 to 93°]", "O1": "1 Fe at 2.31 Å, 1 La at 2.38 Å and 4 Ba at 2.82 Å", "O2": "1 Fe at 2.05 Å, 1 Ba at 2.54 Å and 4 La at 2.81 Å", "O3": "2 Fe at 1.98 Å (174° apart), 2 La at 2.59 Å and 2 Ba at 2.81 Å"}, "shortest_distances_of_other_pairs_Å": {"La–Fe": 3.32, "Ba–Fe": 3.38, "Ba–La": 3.69, "Ba–Ba": 3.95, "La–La": 3.95, "Fe–Fe": 3.95}, "lowest_mixture_of_other_formulas": [{"formula": "Ba6La2Fe4O15", "space_group": "Cc", "share_of_atoms": 0.482, "formation_energy_eV_per_atom": -2.724, "structure_is_from": "the Materials Project"}, {"formula": "BaLa2Fe2O7", "space_group": "I4/mmm", "share_of_atoms": 0.429, "formation_energy_eV_per_atom": -2.886, "structure_is_from": "the Materials Project"}, {"formula": "La2O3", "space_group": "P-3m1", "share_of_atoms": 0.089, "formation_energy_eV_per_atom": -3.771, "structure_is_from": "the Materials Project"}], "energy_above_that_mixture_meV_per_atom": 33}, "notes_on_the_results": {"notes": ["DFT reaches this structure both by itself and after a learned potential has taken the relaxation's first steps. No distortion of lower symmetry was looked for, except any that an order of spins or orbitals brings, so the crystal may be unstable against one.", "Through its 9 O, Ba shares faces with 4 Ba, 1 La and 4 Fe, edges with 4 La, and corners with 4 Ba, 4 La and 1 Fe. Through its 9 O, La shares faces with 1 Ba, 4 La and 4 Fe, edges with 4 Ba, and corners with 4 Ba, 4 La and 1 Fe. Through its 6 O, Fe shares faces with 4 Ba and 4 La, and corners with 1 Ba, 1 La and 4 Fe (Fe–O–Fe 174°).", "Another structure of this formula, one built by analogy with a form of BaLaGaO₄, in space group P2_12_12_1, lies 26 meV per atom below the crystal. That structure has a formation energy of −2.880 eV per atom and 15.4 Å³ per atom, and is listed with 28 atoms in its primitive cell. On its own mesh of k-points, that structure's gap is 2.8 eV in r²SCAN+U (a full calculation may find another magnetic order, and a gap that differs by about 1 eV).", "Occupations of the d shells' natural orbitals, out of 1 for each spin, with U = 2.5 eV on Fe: Fe, majority 1.00 × 3, 0.99, 0.98 and minority 0.29, 0.28, 0.11, 0.09 × 2."]}, "run_times": {"relaxation_and_ground_state": ["r²SCAN+U single point, 13 runs: from 6 s (7 atoms, 147 k-points, light settings) to 23 s (7 atoms, 512 k-points, spin-polarised) on 4 vCPUs (AMD EPYC), summing to 2.6 min.", "r²SCAN+U single point, 2 runs (14 atoms, spin-polarised): 7 s (100 k-points, light settings) and 16 s (200 k-points) on 16 vCPUs (AMD EPYC).", "r²SCAN+U search for the lowest filling of the orbitals (7 atoms, 32 k-points, spin-polarised, light settings): 6 s on 4 vCPUs (AMD EPYC).", "r²SCAN+U relaxation, 2 runs (7 atoms, spin-polarised): 13 s (100 k-points, 5 steps) and 26 s (243 k-points, 9 steps) on 4 vCPUs (AMD EPYC).", "r²SCAN+U relaxation (14 atoms, 48 k-points, spin-polarised, 6 steps): 14 s on 16 vCPUs (AMD EPYC).", "r²SCAN+U single point with band energies, 2 runs (14 atoms, 200 k-points, spin-polarised): 12 s (bands at 10 k-points) and 15 s (bands at 63 k-points) on 16 vCPUs (AMD EPYC).", "Together these used 31 vCPU-minutes."]}}